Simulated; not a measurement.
{"formula": "YTi6Sn4", "space_group": "R-3m", "property": "magnetic moments under pressure", "method": {"name": "r²SCAN, from cells of slightly less and more volume with the shape and atoms relaxed, at 0 K", "program": "dft", "known_error": "In our tests of r²SCAN on three strongly magnetic metals, the net moment's fall with pressure was within 12% of the measured one in two of them, but three times too small in YFe₂, and in 29 crystals whose d ln m/d ln V was 1 or more, another meta-GGA found no magnetic order in half, and typically differed by a factor of two in the rest."}, "notes": ["The values leave out spin–orbit coupling.", "The remaining notes are on the crystal's structure and ground state.", "r²SCAN can give a metal moments that are too large, or that the real one lacks, and can choose the wrong order."], "values": {"log_moment_slope_with_log_volume": 1.26, "hydrostatic_bulk_modulus_GPa": 100}, "structure": {"cell": {"a": 5.808, "c": 22.867}, "sites": [["Y", "3a", 0, 0, 0], ["Ti", "18h", 0.161, 0.839, 0.4379], ["Sn", "6c", 0, 0, 0.1288], ["Sn", "6c", 0, 0, 0.332]], "relaxed_in": "r²SCAN", "starting_structure": "a calculated one from the Open Quantum Materials Database"}, "ground_state": {"method": "r²SCAN", "program": "dft", "energy_above_hull_meV_per_atom": 0, "magnetic_order": "ferromagnetic"}, "notes_on_the_results": {"notes": ["With 2% less and more volume (steps of 0.02 in ln V), and the shape and atoms relaxed, in the same magnetic order, the pressure changes by +2.09 and −1.92 GPa, which is a bulk modulus of 100 GPa. Each 1% of volume changes a by 0.36% and c by 0.27%.", "The integral of the spin density's size, which is 0.67 μB per atom, changes by −2.64% when squeezed and by +2.42% when stretched, so d ln m/d ln V is 1.26. The net moment changes by −0.136 and +0.120 μB per formula unit."]}, "run_times": {"this_property": ["r²SCAN relaxation in a fixed cell, 5 runs (11 atoms, 500 k-points, spin-polarised): from 19 s (1 step) to 35 s (4 steps) on 16 vCPUs (AMD EPYC), summing to 2.3 min."]}}